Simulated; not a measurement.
{"formula": "ErAu", "space_group": "Cmcm", "property": "electric field gradients and quadrupole couplings", "method": {"name": "r²SCAN", "program": "our DFT code", "known_error": "These runs use's own PAW data, which differ from the ground state's."}, "notes": ["The gradients are for atoms at rest. Vzz is the tensor's principal value of largest size. A coupling is the size of eQVzz/h, for the isotope's tabulated quadrupole moment Q (Stone, IAEA, INDC(NDS)-0833, 2021).", "Spin–orbit coupling is left out, which can move the gradients at and beside Au. In our tests it moved some heavy elements' by next to nothing, and Bi's in Bi₂Se₃ by over half.", "In our tests on five metals of lanthanides with 4f in the core, each relaxed in both codes, our DFT code's and VASP's gradients at atoms other than the lanthanide and Pt differed by up to a quarter, and small ones and their asymmetries by more.", "Any hyperfine field from the 4f moments of Er is left out.", "The remaining notes are on the crystal's structure and ground state.", "Er is calculated as trivalent, with its 4f electrons held in the core, so their moment and levels are left out. Its PAW file is pslibrary's, regenerated with an added f projector that was set by agreement with VASP.", "The ground state's values with spin–orbit coupling are our DFT code's without it, plus the changes that VASP finds in r²SCAN, since our DFT code can't add it with our PAW files that hold 4f electrons in the core."], "caution": "The crystal's structure or ground state is in some doubt; see the notes after the results.", "values": {"sites": {"Er": {"Vzz_1e21_V_per_m2": null}, "Au": {"Vzz_1e21_V_per_m2": 21.8, "asymmetry": 0.11, "Vzz_axis": "along a", "isotope": "197Au", "quadrupole_coupling_size_MHz": 289, "highest_NQR_line_MHz": 145}}}, "structure": {"cell": {"a": 3.675, "b": 10.817, "c": 4.595}, "sites": [["Er", "4c", 0, 0.1386, 0.25], ["Au", "4c", 0, 0.4111, 0.25]], "relaxed_in": "r²SCAN", "starting_structure": "a calculated one from the Materials Project"}, "ground_state": {"method": "r²SCAN", "program": "our DFT code", "energy_above_hull_meV_per_atom": null, "magnetic_order_without_4f_moments": "none"}, "notes_on_the_results": {"notes": ["In 10²¹ V/m², Vzz comes out as +2.96 (asymmetry 0.57) at Er. That isn't given as a value, since the 4f electrons are frozen as a round shell, which leaves out their own gradient.", "By Löwdin's projections in our DFT code, Au's d orbitals hold 9.55 electrons, and dxy + dx²−y² − (dxz + dyz)/2 − dz² is −0.03, with z along the axis of Vzz. These counts move charge from anions to cations, so they compare only between sites with like neighbours, and to about 0.03 electron. A positive imbalance makes Vzz more positive, but uneven p orbitals, which aren't counted, often outweigh it.", "The gradient at Au is less sure than the known error says. Those of linear gold(I) were 11 to 38% too small, and those of square-planar gold(III) up to 1.9 mm/s off, most of all where the measured one is near zero.", "The remaining notes are on the crystal's structure and ground state.", "Only estimates put some other structures of this formula higher, so one may still be lower. They rest partly on a stored DFT result in VASP's r²SCAN, shifted by a fit to the scale of our DFT code's r²SCAN, and partly on a structure that a learned potential relaxed, and DFT didn't.", "We don't give the energy above the hull, which is in doubt."]}, "run_times": {"this_property": ["Our DFT code, r²SCAN single point with electric field gradients (4 atoms, 11,520 k-points): 5.0 min on 4 vCPUs (Intel Xeon).", "Our DFT code, r²SCAN single point with electric field gradients on a coarser k-mesh as a check (4 atoms, 4,374 k-points): 2.0 min on 4 vCPUs (Intel Xeon).", "Our DFT code, r²SCAN single point (4 atoms, 2,160 k-points): 33 s on 4 vCPUs (AMD EPYC).", "Together these used 30 vCPU-minutes."]}}